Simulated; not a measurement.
{"material": "amorphous Al₀.₈Ta₀.₂O₁.₇ on GaN", "family": "amorphous insulators on GaN and silicon carbide", "design": {"channel": "GaN", "host": "Al", "guest": "Ta", "share": 0.2, "nitrogen": 0}, "what": "one cell of amorphous Al₀.₈Ta₀.₂O₁.₇", "formula": "Al35Ta9O75", "method": "Quenched from the melt with the learned potential PET-MAD, which also gave the vibrations, and relaxed with its cell in r²SCAN (our DFT code). The gap with vibrations is from one snapshot, so its difference from the gap at rest is noisy. A gap is at Γ. It passes over one filled level for every 20 anions, and up to as many empty ones that are spread over fewer than ten atoms. The number of empty levels that are passed over is 3 in r²SCAN, 3 in HSE06, and in dielectric-dependent PBE0 3 at rest and 0 in the snapshot. So those four gaps may not all end on the same level. With no empty level passed over in each, and the same filled ones, the gaps would be 3.94, 5.08, 6.63 and 6.71 eV. Our DFT code is version 0.2.0, and VASP is version 6.6.1, in our patched build r10. PET-MAD gives forces in two ways, as the gradient of its energy and by a quicker direct prediction, which needn't agree with it. This cell was quenched with the gradient, and the glasses in the method's own check against measurements with the direct forces. The optical permittivity is from r²SCAN in VASP.", "check_against_measurements": {"summary": "Barriers for holes were compared with 18 photoemission values from three groups, mostly of simple oxides on GaN. A change of insulator within one group's values was 0.63 eV off, against 1.03 eV for predicting no change, but among the metal oxides alone it was hardly better than predicting no change. Barriers for electrons failed the same check (1.6 eV off, no better than no change), and oxynitrides, the interface's own dipole and the other properties are unchecked.", "properties": {"barrier for holes": {"bar": "missed, with an error in a change of 0.63 eV, where 0.5 was allowed and predicting no change gives 1.03", "least_change_taken_as_resolved": "0.65 eV"}}, "failed": {"barrier for electrons": "an error in a change of 1.63 eV, against a bar of 0.50 and 1.60 for predicting no change"}}, "known_limit": "Against 12 measured cases on GaN and SiC, ten of this method's conduction edges were within about 0.8 eV, as often high as low. MgO's was about 3 eV too low, and that of an oxide of Al and Ti 1.5 eV too high. So a change in the barrier for electrons between insulators was no better than predicting none.", "caveats": ["By our own rule, a cell is partly crystallised if its cations' strongest Bragg peak is over half a perfect crystal's. Glassy ones have 0.15 to 0.4 of it, and some lie between.", "The hybrid's gaps of these glasses can miss those of real films by about 2 eV either way. Silica's is 9.9 eV against a measured 8.9 (Afanas'ev and Stesmans, 2000), and MgO's barriers on GaN are 2.3 eV for holes and 0.1 for electrons, against a measured 1.2 and 2.8 (Supardan and colleagues, 2019)."], "quench_ps": 13.8, "partly_crystallised": false, "density_g_cm3": 4.352, "optical_permittivity_zz": 3.041, "gap_ev": {"r2scan": 4.393, "hse06": 5.546, "dielectric_dependent_pbe0": 7.096, "dielectric_dependent_pbe0_with_vibrations": 6.706}, "cations": {"Al": {"anions_around": 4.457, "median_bond_angstrom": 1.805}, "Ta": {"anions_around": 6.0, "median_bond_angstrom": 2.021}}, "largest_force_left_ev_angstrom": 0.035, "structure_from_learned_potential": {"lattice_angstrom": [[11.414, 0.0, 0.0], [0.0, 11.414, 0.0], [0.0, 0.0, 11.414]], "sites_fractional": [["O", 0.9863, 0.5532, 0.8721], ["O", 0.6775, 0.1073, 0.7494], ["O", 0.3634, 0.9238, 0.5782], ["O", 0.199, 0.4034, 0.8855], ["O", 0.0411, 0.5978, 0.3205], ["O", 0.9837, 0.3191, 0.5004], ["O", 0.4041, 0.6308, 0.1185], ["Ta", 0.1831, 0.367, 0.0524], ["O", 0.6509, 0.541, 0.1424], ["O", 0.0793, 0.9331, 0.0151], ["O", 0.2644, 0.1301, 0.6808], ["O", 0.469, 0.0177, 0.7628], ["O", 0.2458, 0.3689, 0.576], ["O", 0.0122, 0.7844, 0.8187], ["Al", 0.6658, 0.4842, 0.8714], ["O", 0.1982, 0.0717, 0.9046], ["Al", 0.5674, 0.0786, 0.6542], ["Al", 0.0485, 0.4223, 0.8471], ["O", 0.359, 0.4948, 0.7436], ["Ta", 0.7224, 0.2169, 0.8595], ["O", 0.9392, 0.7065, 0.0615], ["Al", 0.7482, 0.1956, 0.2527], ["Ta", 0.3331, 0.2355, 0.5339], ["Al", 0.3734, 0.4208, 0.8787], ["Al", 0.0953, 0.4054, 0.5769], ["O", 0.3958, 0.539, 0.4884], ["Al", 0.026, 0.6792, 0.9371], ["O", 0.0792, 0.3554, 0.2054], ["O", 0.3807, 0.8803, 0.3362], ["Al", 0.92, 0.0716, 0.7091], ["Al", 0.6691, 0.7211, 0.8572], ["Al", 0.1092, 0.9805, 0.3082], ["O", 0.1778, 0.7249, 0.9612], ["O", 0.518, 0.7808, 0.8651], ["Ta", 0.1365, 0.8975, 0.8564], ["O", 0.6296, 0.2375, 0.3464], ["Al", 0.9347, 0.0274, 0.9934], ["O", 0.2187, 0.1409, 0.4732], ["O", 0.3394, 0.4279, 0.0419], ["O", 0.1447, 0.5368, 0.1039], ["Al", 0.162, 0.0374, 0.5806], ["O", 0.589, 0.2015, 0.9459], ["Al", 0.6707, 0.4014, 0.6155], ["O", 0.8103, 0.7393, 0.6367], ["O", 0.4971, 0.4484, 0.2913], ["Al", 0.7243, 0.8806, 0.5693], ["O", 0.6142, 0.9486, 0.994], ["O", 0.6731, 0.115, 0.1488], ["O", 0.6459, 0.3641, 0.7621], ["Al", 0.2437, 0.6559, 0.0859], ["Al", 0.1325, 0.7151, 0.3352], ["O", 0.7882, 0.7247, 0.2155], ["Al", 0.2918, 0.8561, 0.4608], ["Al", 0.4918, 0.2785, 0.2845], ["O", 0.1324, 0.5525, 0.5924], ["O", 0.5304, 0.6859, 0.3235], ["O", 0.5207, 0.4723, 0.94], ["O", 0.407, 0.8669, 0.1203], ["Al", 0.0267, 0.5072, 0.205], ["O", 0.4861, 0.1955, 0.595], ["O", 0.3845, 0.278, 0.3898], ["Al", 0.6673, 0.7759, 0.3066], ["Al", 0.8863, 0.3323, 0.6348], ["O", 0.0119, 0.0949, 0.5799], ["O", 0.161, 0.9396, 0.4479], ["O", 0.9803, 0.0064, 0.8386], ["O", 0.7735, 0.8266, 0.8605], ["Al", 0.3739, 0.9914, 0.2282], ["Al", 0.5227, 0.5504, 0.4061], ["O", 0.5854, 0.8438, 0.6479], ["O", 0.4141, 0.0672, 0.9914], ["O", 0.8603, 0.2698, 0.1789], ["O", 0.2312, 0.7177, 0.4558], ["O", 0.4504, 0.1224, 0.2165], ["Ta", 0.5054, 0.4847, 0.1163], ["O", 0.8228, 0.1307, 0.9563], ["Al", 0.0067, 0.2184, 0.2025], ["O", 0.0378, 0.1221, 0.3214], ["Al", 0.8741, 0.8259, 0.7502], ["O", 0.2202, 0.0101, 0.2004], ["O", 0.8887, 0.4959, 0.1338], ["Ta", 0.4343, 0.846, 0.7057], ["O", 0.3458, 0.7132, 0.6741], ["O", 0.8142, 0.4719, 0.6359], ["O", 0.0207, 0.122, 0.0879], ["Ta", 0.3399, 0.1173, 0.8277], ["O", 0.6313, 0.5263, 0.5223], ["Al", 0.7009, 0.966, 0.1207], ["O", 0.0147, 0.3444, 0.9829], ["O", 0.7223, 0.8077, 0.4395], ["Al", 0.7924, 0.6168, 0.0977], ["O", 0.8706, 0.2155, 0.7365], ["Al", 0.1641, 0.0694, 0.062], ["O", 0.843, 0.9488, 0.6548], ["O", 0.3211, 0.8908, 0.8538], ["O", 0.1475, 0.9345, 0.6978], ["O", 0.8253, 0.1447, 0.385], ["O", 0.3815, 0.2678, 0.8465], ["O", 0.2445, 0.7257, 0.2245], ["O", 0.6511, 0.0323, 0.5311], ["Al", 0.4053, 0.7495, 0.2396], ["Al", 0.8744, 0.366, 0.0504], ["Al", 0.7398, 0.6081, 0.6253], ["Al", 0.6946, 0.1654, 0.4694], ["O", 0.0346, 0.8439, 0.2746], ["Al", 0.9679, 0.1707, 0.4516], ["O", 0.6208, 0.8904, 0.2221], ["O", 0.5216, 0.3109, 0.1335], ["Ta", 0.4632, 0.9058, 0.9704], ["O", 0.7222, 0.6145, 0.9571], ["O", 0.7675, 0.3774, 0.943], ["O", 0.2269, 0.2152, 0.0806], ["Ta", 0.2955, 0.5662, 0.6108], ["Al", 0.53, 0.1618, 0.0807], ["O", 0.0237, 0.3718, 0.707], ["O", 0.7416, 0.2806, 0.5563], ["Al", 0.9165, 0.8105, 0.1726], ["O", 0.6531, 0.6012, 0.7552], ["O", 0.8545, 0.9406, 0.1071]]}, "structure_after_r2scan": {"lattice_angstrom": [[11.32, 0.1, -0.528], [0.1, 11.304, 0.27], [-0.528, 0.27, 11.282]], "sites_fractional": [["O", 0.9689, 0.5627, 0.8672], ["O", 0.6424, 0.1232, 0.7289], ["O", 0.406, 0.9547, 0.5779], ["O", 0.1887, 0.4077, 0.8838], ["O", 0.0628, 0.5758, 0.3329], ["O", 0.9729, 0.3262, 0.4962], ["O", 0.4227, 0.648, 0.1042], ["Ta", 0.1793, 0.366, 0.0526], ["O", 0.6607, 0.5358, 0.1608], ["O", 0.1024, 0.9283, 0.0237], ["O", 0.2667, 0.1425, 0.6784], ["O", 0.4622, 0.0223, 0.7714], ["O", 0.2355, 0.3898, 0.5628], ["O", 0.0234, 0.7862, 0.8131], ["Al", 0.6561, 0.4846, 0.8732], ["O", 0.2175, 0.064, 0.9099], ["Al", 0.5272, 0.0661, 0.6263], ["Al", 0.0351, 0.4338, 0.8404], ["O", 0.3405, 0.5286, 0.7482], ["Ta", 0.7082, 0.2161, 0.8412], ["O", 0.9432, 0.7019, 0.072], ["Al", 0.7508, 0.1937, 0.2582], ["Ta", 0.3061, 0.2511, 0.514], ["Al", 0.3591, 0.4369, 0.8793], ["Al", 0.0822, 0.4212, 0.5717], ["O", 0.3874, 0.5322, 0.4898], ["Al", 0.0179, 0.6816, 0.9419], ["O", 0.084, 0.3343, 0.2061], ["O", 0.3863, 0.8729, 0.3496], ["Al", 0.9195, 0.0692, 0.7091], ["Al", 0.6815, 0.722, 0.8595], ["Al", 0.1147, 0.9729, 0.3229], ["O", 0.1772, 0.7129, 0.9662], ["O", 0.5337, 0.7727, 0.8808], ["Ta", 0.1586, 0.8846, 0.87], ["O", 0.6274, 0.2387, 0.3373], ["Al", 0.9606, 0.0185, 0.9848], ["O", 0.1637, 0.1732, 0.4763], ["O", 0.3259, 0.4648, 0.0404], ["O", 0.1393, 0.5268, 0.1122], ["Al", 0.1647, 0.0423, 0.5953], ["O", 0.6038, 0.1923, 0.9537], ["Al", 0.6605, 0.4, 0.615], ["O", 0.8028, 0.739, 0.6229], ["O", 0.4842, 0.444, 0.2885], ["Al", 0.71, 0.8876, 0.5603], ["O", 0.6343, 0.9357, 0.99], ["O", 0.6779, 0.0996, 0.1588], ["O", 0.6242, 0.3662, 0.7585], ["Al", 0.2595, 0.627, 0.0853], ["Al", 0.1493, 0.6996, 0.3269], ["O", 0.7901, 0.731, 0.2172], ["Al", 0.3174, 0.8545, 0.4871], ["Al", 0.4762, 0.2722, 0.2792], ["O", 0.1187, 0.5691, 0.5915], ["O", 0.5316, 0.6775, 0.3301], ["O", 0.5164, 0.4745, 0.9422], ["O", 0.3582, 0.8897, 0.1235], ["Al", 0.037, 0.489, 0.2164], ["O", 0.4615, 0.2057, 0.5765], ["O", 0.3505, 0.275, 0.3622], ["Al", 0.6589, 0.7684, 0.2929], ["Al", 0.8808, 0.329, 0.6285], ["O", 0.0103, 0.0887, 0.5911], ["O", 0.1857, 0.9502, 0.4683], ["O", 0.9992, 0.0065, 0.8365], ["O", 0.8011, 0.8103, 0.8621], ["Al", 0.3693, 0.9923, 0.2425], ["Al", 0.5074, 0.5446, 0.4063], ["O", 0.598, 0.8498, 0.6731], ["O", 0.4387, 0.0552, 0.9967], ["O", 0.8587, 0.2552, 0.1686], ["O", 0.2355, 0.7217, 0.4599], ["O", 0.4543, 0.1173, 0.2233], ["Ta", 0.511, 0.4908, 0.1181], ["O", 0.8195, 0.1033, 0.9453], ["Al", 0.0075, 0.1993, 0.1959], ["O", 0.0174, 0.0987, 0.3181], ["Al", 0.8782, 0.8185, 0.7398], ["O", 0.216, 0.0289, 0.2244], ["O", 0.8921, 0.4868, 0.1438], ["Ta", 0.4475, 0.8521, 0.7315], ["O", 0.3572, 0.7445, 0.6399], ["O", 0.8063, 0.466, 0.6497], ["O", 0.0358, 0.1282, 0.0704], ["Ta", 0.3492, 0.1262, 0.8375], ["O", 0.6234, 0.5296, 0.524], ["Al", 0.7438, 0.0212, 0.051], ["O", 0.0101, 0.3508, 0.9787], ["O", 0.7023, 0.8402, 0.4168], ["Al", 0.7954, 0.614, 0.11], ["O", 0.8633, 0.2108, 0.7388], ["Al", 0.1822, 0.0689, 0.0663], ["O", 0.8341, 0.9515, 0.6535], ["O", 0.3415, 0.8628, 0.881], ["O", 0.1797, 0.9288, 0.7108], ["O", 0.8289, 0.1507, 0.3995], ["O", 0.3804, 0.2812, 0.8572], ["O", 0.2629, 0.6931, 0.2282], ["O", 0.6334, 0.0366, 0.5221], ["Al", 0.4126, 0.7594, 0.2339], ["Al", 0.8749, 0.3676, 0.0495], ["Al", 0.734, 0.6054, 0.6299], ["Al", 0.6951, 0.1663, 0.4702], ["O", 0.0513, 0.8324, 0.2809], ["Al", 0.9878, 0.1733, 0.4537], ["O", 0.5582, 0.8271, 0.1717], ["O", 0.5089, 0.31, 0.1267], ["Ta", 0.4852, 0.8812, 0.0127], ["O", 0.7209, 0.6069, 0.9672], ["O", 0.7641, 0.3717, 0.9356], ["O", 0.2484, 0.218, 0.0757], ["Ta", 0.2836, 0.5876, 0.5944], ["Al", 0.5305, 0.1577, 0.0864], ["O", 0.0205, 0.3752, 0.7025], ["O", 0.7315, 0.2856, 0.5546], ["Al", 0.9221, 0.8085, 0.1764], ["O", 0.6538, 0.6048, 0.7568], ["O", 0.8782, 0.9449, 0.1024]]}, "run_times": ["r²SCAN and HSE06 on the channel's crystal in our DFT code (4 atoms): 11 s on 16 vCPUs (Intel Xeon).", "melt and quench of the insulator on the channel with PET-MAD, 10 runs (301 atoms): 743 to 2,340 s each on 16 vCPUs (AMD EPYC, Intel Xeon).", "r²SCAN relaxation of the stack in our DFT code, 10 runs (391 atoms): 323 to 954 s each on 16 vCPUs (AMD EPYC, Intel Xeon).", "melt, quench and vibrations of the glass with PET-MAD, on its energy's gradient, 6 runs (119 atoms): 4,141 to 4,448 s each on 4 vCPUs (AMD EPYC).", "r²SCAN relaxation of the glass in our DFT code, 6 runs (119 atoms): 109 to 292 s each on 16 vCPUs (AMD EPYC).", "levels of the glass in our DFT code, once with HSE06 and twice with dielectric-dependent PBE0, 6 runs (119 atoms): 168 to 453 s each on 16 vCPUs (AMD EPYC, Intel Xeon)."]}